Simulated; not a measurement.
{"formula": "Sc2ZnSi2", "space_group": "P4/mbm", "property": "plasma frequency and Fermi velocity", "method": {"name": "r²SCAN", "program": "The DFT code and BoltzTraP2 26.3.1", "known_error": "In our tests on 28 metals, its plasma frequencies missed the measured ones by 13% in the median and were mostly too high, most of all in the magnets Fe and FeSn, at 1.7 and 2.6 times the measured."}, "notes": ["BoltzTraP2 interpolated the bands from 128 irreducible k-points. The sums over the Fermi surface are at 300 K, without spin–orbit coupling. The plasma frequency is Drude's, unscreened. All electrons are taken to have one mean free path λ, which isn't calculated. Correlations that make electrons heavier are left out."], "values": {"plasma_frequency_eV": 2.85, "rms_fermi_velocity_1e5_m_per_s": 4.75, "resistivity_times_mean_free_path_1e-16_ohm_m2": 31.6, "lowest_plasma_frequency_eV": 2.24, "highest_plasma_frequency_eV": 3.11, "resistivity_times_mean_free_path_along_best_axis_1e-16_ohm_m2": 28.6, "resistivity_times_mean_free_path_along_worst_axis_1e-16_ohm_m2": 39.9}, "structure": {"cell": {"a": 6.543, "c": 4.017}, "sites": [["Sc", "4g", 0.1749, 0.6749, 0], ["Zn", "2b", 0, 0, 0.5], ["Si", "4h", 0.3745, 0.8745, 0.5]], "relaxed_in": "r²SCAN", "starting_structure": "a calculated one from the Open Quantum Materials Database"}, "ground_state": {"method": "r²SCAN", "program": "dft", "energy_above_hull_meV_per_atom": 5, "magnetic_order": "none"}, "notes_on_the_results": {"notes": ["The plasma frequency is 3.11 eV in the ab plane and 2.24 along c, with a root mean square of 2.85. On their own k-mesh, these sums have 0.24 states per eV and atom at the Fermi level.", "The resistivity times λ is 28.6 × 10⁻¹⁶ Ω m² in the ab plane and 39.9 along c, with a harmonic mean of 31.6."]}, "run_times": {"this_property": ["r²SCAN single point with band energies (10 atoms, 250 k-points, bands at 54 k-points): 14 s on 4 vCPUs (AMD EPYC).", "r²SCAN single point with band energies, 2 runs (10 atoms, 250 k-points): 10 s (bands at 128 k-points) and 13 s (bands at 320 k-points) on 16 vCPUs (AMD EPYC).", "BoltzTraP2, band interpolation and Boltzmann transport, 2 runs (10 atoms, 6 bands): 4 s (54 irreducible k-points) and 4 s (128 irreducible k-points) on 4 vCPUs (AMD EPYC).", "Together these used 7.6 vCPU-minutes."]}}